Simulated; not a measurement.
{"formula": "CaTi2O2(PO4)2", "space_group": "Fdd2", "property": "refractive index and optical absorption", "method": {"name": "r²SCAN by independent particles, moved to HSE06's gap, without excitons, local fields, phonons or spin–orbit coupling", "program": "dft", "known_error": "In our tests on 54 crystals with direct gaps over 1.2 eV, it missed the refractive index measured below the gap by 3% on average, while Abbe numbers were about a quarter too high, and absorption near the edge was often only half the measured."}, "notes": ["The onsets share the error of HSE06's gap. In our tests on 35 oxides of early transition metals to which it gave over 4 eV, HSE06's gap was always wider than the measured one, mostly an edge of absorption, by 1.0 eV on average.", "The remaining notes are on the crystal's structure and ground state.", "In a wide-gap oxide of Ti, V, Nb, Ta, Mo or W, the gap in r²SCAN is typically 0 to 15% below the measured edge of absorption, by our tests."], "values": {"refractive_index_at_long_wavelengths": 1.91, "electronic_permittivity": 3.65, "refractive_index_at_589_nm": 1.95, "refractive_index_at_589_nm_by_polarisation": {"along a": 2.07, "along b": 1.84, "along c": 1.95}, "birefringence_at_long_wavelengths": 0.208, "birefringence_at_589_nm": 0.236, "abbe_number": 29, "onset_of_direct_absorption_at_1_per_μm_eV": 4.73, "onset_above_band_gap_eV": 0.37, "onset_of_direct_absorption_at_10_per_μm_eV": 5.06, "direct_absorption_at_589_nm_per_μm": 0, "efficiency_of_an_ideal_solar_cell_0.5_μm_thick_by_direct_absorption_percent": 0.0}, "structure": {"cell": {"a": 11.732, "b": 16.102, "c": 7.223}, "sites": [["Ca", "8a", 0, 0, 0], ["Ti", "16b", 0.1152, 0.1201, 0.6108], ["P", "16b", 0.0002, 0.2081, 0.9953], ["O", "16b", 0.0001, 0.4171, 0.9955], ["O", "16b", 0.0117, 0.15, 0.828], ["O", "16b", 0.0141, 0.3482, 0.6659], ["O", "16b", 0.1045, 0.2347, 0.4766], ["O", "16b", 0.1071, 0.2631, 0.0139]], "relaxed_in": "r²SCAN", "starting_structure": "a calculated one from the Materials Project"}, "ground_state": {"method": "r²SCAN", "program": "dft", "energy_above_hull_meV_per_atom": 44, "magnetic_order": "none"}, "notes_on_the_results": {"notes": ["Every transition is moved up by 1.31 eV, which makes the least direct gap 4.36 eV, as in HSE06. That is also its band gap.", "The transition across r²SCAN's least direct gap, at Γ, is forbidden or nearly so: its Kane energy 2|p|²/m is under 0.01 eV. The first transition at that point whose mean Kane energy is 1 eV or more lies 0.64 eV higher.", "Direct absorption that is under 1 per μm, but can still matter in a thick piece, begins at the least direct gap of 4.36 eV.", "Some polarisation reaches 1 per μm at 4.71 eV, and at 4.87 eV all of them do, a spread of 0.16 eV. By axis, it is first reached at 4.71 eV along a, 4.87 eV along b and 4.75 eV along c.", "Up to 11 eV, the mean ε₂, smoothed by 0.1 eV, has peaks of 4.3 at 5.7 eV, 4.3 at 6.3 eV and 3.2 at 9.9 eV."]}, "run_times": {"this_property": ["HSE06 single point with band energies (30 atoms, 3×3×3 k-mesh, bands at 4 k-points): 40 s on 16 vCPUs (AMD EPYC).", "r²SCAN single point with independent-particle optics (30 atoms, 63 k-points, 213 bands, k·p interpolation between the k-points): 2.3 min on 4 vCPUs (AMD EPYC).", "r²SCAN single point with independent-particle optics (30 atoms, 63 k-points, 1 k-point for the optics, 74 empty bands): 56 s on 4 vCPUs (AMD EPYC).", "Together these used 24 vCPU-minutes."]}}